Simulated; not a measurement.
{"title": "A matched pair for the selective deposition of HfO₂: Hf(NMe₂)₄, with no inhibitor, on oxidised TiN and on HfO₂", "precursor": "Hf(NMe₂)₄ [tetrakis(dimethylamido)hafnium]", "series": ["Selective deposition: Hf(NMe₂)₄ [tetrakis(dimethylamido)hafnium], with no inhibitor, on two surfaces. The first is each member in turn, and the second is amorphous HfO₂ with 6.7 OH per nm²"], "method": "Plane-wave PAW DFT, on periodic slabs. Learned potentials quenched any glass and proposed the poses and paths, and r²SCAN+rVV10 refined the lowest, so it gives the structures, bond lengths and charges. The other functionals' energies are single points on those structures, with hybrids only where the slab has a gap. A lower pose or path may exist, and only a few sorts of first reaction were searched.", "known_errors": "Such calculations failed our test of whether they predict a measured selectivity. A kinetic rule, which we fixed beforehand, turned their energies into a call of growth on one surface, on the other, or with no selectivity. It was right for 22 of 50 published cases (44%), where always saying “no selectivity” is right for 25. Of the 25 selective cases it got 6 and had 3 backwards, and it called 9 of the other 25 selective. Where all the functionals agreed it was right for 19 of 38. On 24 further cases it got 11, as does that same guess. This tests the slabs, the energies and that rule together, and says nothing of any one energy's accuracy. The simpler comparisons of rates that are given here weren't tested themselves, and neither they nor the methods' agreement should be read as a forecast of whether or where a film grows. Each surface is one small, ideal patch, which is taken to stay as it is. A rate is that of the most reactive site that was found, however scarce, so a face with few such sites can seem as reactive as one with many. Steps, grain boundaries, dirt, later reactions, the precursor's decomposition in the gas and the growth of nuclei are left out, so a ratio of first steps' rates isn't a film's selectivity. This method's transition states missed our check against measurements: r²SCAN+rVV10 put 18 of 19, mostly of small molecules on silicon and metals, lower against the gas than experiments do, and was off by 0.38 eV on average (76% of their mean size, or 3.7 decades in a rate at 250 °C), and rev-vdW-DF2 by 0.30 eV (59%). A second check judged r²SCAN+rVV10's mean errors by pass marks that we fixed beforehand. Its measurements are mostly of small molecules, and its desorptions mostly of weakly bound ones, near 200 K. The 55 free-energy barriers to desorption from metals were 22% off, mostly too high, which passes, but is no better than guessing one value for all (rev-vdW-DF2 was 30% off, mostly too low, and misses). Without Au and Ag r²SCAN+rVV10's error is 32%, which would miss. The 31 on bare oxides and graphite were 18% off, which passes (rev-vdW-DF2 was 29% off, and misses). The 20 prefactors of desorption were 1.5 decades off, mostly too high, which only just passes, but is no better than guessing one value for all. The 16 free-energy barriers to a first reaction on metals were 26% off, mostly too low, which misses (rev-vdW-DF2 was 26% off, mostly too low, and misses). The 14 free-energy barriers to a layer's decomposition on metals were 51% off, mostly too high, which misses, and is no better than guessing one value for all (rev-vdW-DF2 was 50% off, and misses). The worst was four times too high, in a perfect layer that left its fragments no free site, and 3 more layers gave no value. The 10 chances that a precursor reacts at a collision were 4.2 decades off, too high in 8, which misses, and is no better than guessing one value for all (rev-vdW-DF2 was 4.0 decades off, too high in 8, and misses). About half of those references are our estimates from the dose that saturates a face, whereas the calculation is for its best site. The 12 chances that H₂ or CH₄ reacts at a collision with a metal were 1.6 decades off, too high in 12, which passes (rev-vdW-DF2 was 1.0 decades off, too high in 10, and passes). The 43 full layers' densities were 27% off, which misses. On metals the outcome was right for 42 of 43 molecules that react on heating, and 18 of 27 that leave whole, which misses. Another 5 of its slowest cases hadn't ended. No rate was checked for a precursor of Mo, Ru or Hf, on a native oxide, or for any precursor on a layer. Our oxidised TiN ends in a closed, ordered layer, in which each O is bonded to three Ti, with no terminal OH or open Ti. In r²SCAN+rVV10 at 250 °C, eight inhibitors reacted 3 to 26 decades more slowly on it than on our amorphous TiO₂, so a real, disordered oxide on TiN may be far more reactive.", "definitions": "Energies are electronic ones, in eV, with no zero-point term. A binding energy, a top and a reaction energy count from the surface and the molecule apart, and are negative where they lie lower. A reaction's top is its highest saddle, or what stands in for one, and its products may lie higher still. Its barrier is that top above the whole molecule's bound state, as it's given. No barrier was searched between that state and the gas or a path's start, so the desorption barrier is taken as the binding's size. A reaction's values are those of the site where its path was followed, and its product may lie lower at another. A table of the fastest reaction's rates takes each method's own fastest at each temperature. A star marks what is bound to the surface, and ·H a molecule or ligand that has taken up a hydrogen.", "rates": {"about": "Rates are by transition-state theory, from each named method's energies on r²SCAN+rVV10's structures, with a value for each temperature. The spread is the range of the methods' logarithms. rev-vdW-DF2 and optB88-vdW are close kin, so their agreement shows little. Gases are ideal, with their translation, rigid rotation, symmetry number and spin. Calculated vibrations are r²SCAN+rVV10's harmonic ones, of the whole molecule and of the surface's light atoms that it engages. A small imaginary one counts as real, and any under 50 cm⁻¹ is raised to that. Estimated vibrations come from a rule of ours, which turns a gas's rigid motions into soft vibrations and is fitted to calculated ones, so their prefactors are only typical ones. On 919 calculated states, most of them outside that fit, it misses the free energy's thermal part by 12% on average (about 13-fold in a rate at 280 °C), and by far more with bulky ligands, so it's shifted to match a like calculated state where there is one. Every site is taken to cover 0.2 nm², to match the calculated one, to ignore its neighbours and to trap each molecule that strikes it while it's empty. Desorption follows from that by detailed balance. “At once” marks a constant over kT/h, about 10¹³ s⁻¹, where this theory fails and no spread is given. A reaction's rate is how fast an unreacted site is converted for good, if that were its only reaction. A product can fall back until its by-product leaves, or until a further step uses it up, which is assumed to take a second. Only the time that a site spends unreacted is counted, so a rate can exceed that step's. A reaction with no barrier, whose product lies below the bound molecule, is taken straight from the gas, with no wait as that molecule, so its rate is an upper limit. The rate includes the wait for a molecule, so it can't exceed the collisions, and methods that all reach that limit may still differ on the barrier. Tunnelling, other conformers and a weakly bound molecule's free gliding are left out, so the spread isn't the whole error. These are single steps on an ideal face, and not rates of growth.", "celsius": [150, 250, 350], "pressures_Pa": {"precursor": 10}}, "surfaces": {"oxidised TiN": {"is": "TiN(111), with a full layer of O in the places of the next N, and H on one O in three", "note": "The full, ordered layer is an idealised ending.", "work_function_eV": {"r²SCAN+rVV10": 3.53}}, "HfO₂": {"is": "amorphous HfO₂ with 6.7 OH per nm²", "note": "This is one patch of 1.2 nm² of one glass, whose sites differ from each other and from other patches'.", "slab's_band_edges_from_the_vacuum_eV": {"r²SCAN+rVV10": {"highest_filled": -5.69, "lowest_empty": -1.4}, "HSE06-D3(BJ)": {"highest_filled": -6.39, "lowest_empty": -1.07}}}}, "precursor_on_the_clean_surfaces": {"oxidised TiN": {"cell": "0.93 nm², 112 atoms before the gas, 3×3 k-points and 540 eV", "doubts": ["Some of these results are doubtful; see the notes after them."], "whole_molecule": {"held_by": "no bond or hydrogen bond, going by distances", "shortest_distances_Å": {"its H to the face's H": 2.07}, "bader_charge_of_the_bound_molecule_e": 0.02, "binding_energy_eV": {"r²SCAN+rVV10": -0.66, "rev-vdW-DF2": -0.55, "optB88-vdW": -0.79, "spread": "0.24 eV (36%)"}, "vibrations": "calculated", "desorption": {"log10_rate_constant_per_second": {"r²SCAN+rVV10": [11.6, 12.9, "at once"], "rev-vdW-DF2": ["at once", "at once", "at once"], "optB88-vdW": [10.1, 11.7, 12.7]}}}, "fastest_reaction_by_r²SCAN+rVV10_at_250_C": {"equation": "O–H* + Hf(NMe₂)₄ → O–Hf(NMe₂)₃* + HNMe₂, with further changes of bonds", "doubts": ["Some of these results are doubtful; see the notes after them."], "sort": "exchange of its NMe₂ with the face's O–H", "desorption_barrier_of_the_by_product_eV": "The products lie under 0.1 eV higher apart than where the path ended, which may be a strained state.", "vibrations": "calculated", "notes_on_the_results": {"doubts": ["No barrier was found on the path to its product, so its rate is an upper limit.", "Bonds other than its own changed too, and the energies include that.", "On its path the molecule comes near its periodic image, so the values include that contact."]}}, "log10_rate_of_the_fastest_reaction_per_site_per_second": {"r²SCAN+rVV10": [4.1, 4.1, 4.0], "rev-vdW-DF2": [4.1, 4.1, 4.0], "optB88-vdW": [4.1, 4.1, 4.0], "spread": [0.0, 0.0, 0.0]}, "notes_on_the_results": {"doubts": ["The search for poses also met a reacted state (Hf(NMe₂)₄ → HfC₈H₂₄N₄(H₂)*, with what it took from the face in brackets) at about -3.7 eV in r²SCAN+rVV10, below the bound molecule and every product on the surface that is given. No path to it is given, so the molecule may be held more firmly than these values and rates suggest."]}}, "HfO₂": {"cell": "1.19 nm², 105 atoms before the gas, 1×1 k-points and 540 eV", "doubts": ["Some of these results are doubtful; see the notes after them."], "whole_molecule": {"held_by": "1 bond between its Hf and the face's O, 1 bond between its N and the face's Hf and 1 hydrogen bond between its N and the face's H", "shortest_distances_Å": {"its Hf to the face's O": 2.13, "its N to the face's Hf": 2.33, "its N to the face's H": 1.88}, "its_most_stretched_bond": "Hf–N, by 11%", "bader_charge_of_the_bound_molecule_e": 0.07, "binding_energy_eV": {"r²SCAN+rVV10": -2.19, "rev-vdW-DF2": -1.83, "optB88-vdW": -2.14, "HSE06-D3(BJ)": -2.18, "ωB97M-V": -2.24, "spread": "0.41 eV (19%)"}, "vibrations": "calculated", "desorption": {"log10_rate_constant_per_second": {"r²SCAN+rVV10": [-2.5, 2.2, 5.5], "rev-vdW-DF2": [1.7, 5.7, 8.3], "optB88-vdW": [-1.9, 2.7, 5.9], "HSE06-D3(BJ)": [-2.4, 2.3, 5.5], "ωB97M-V": [-3.2, 1.7, 5.0], "spread": [4.9, 4.0, 3.3]}}}, "fastest_reaction_by_r²SCAN+rVV10_at_250_C": {"equation": "O–H* + Hf(NMe₂)₄ → O–Hf(NMe₂)₃* + HNMe₂", "doubts": ["Some of these results are doubtful; see the notes after them."], "sort": "exchange of its NMe₂ with the face's O–H", "lengths_at_its_top_Å": {"O–H, parting": 1.1, "H–N, forming": 1.5, "Hf–O, forming": 2.56}, "barrier_eV": {"r²SCAN+rVV10": 0.13, "rev-vdW-DF2": 0.16, "optB88-vdW": 0.12, "HSE06-D3(BJ)": 0.13, "ωB97M-V": 0.11, "spread": "0.05 eV (38%)"}, "desorption_barrier_of_the_by_product_eV": {"r²SCAN+rVV10": 1.08, "rev-vdW-DF2": 0.94, "optB88-vdW": 1.08, "HSE06-D3(BJ)": 0.92, "ωB97M-V": 1.17, "spread": "0.25 eV (23%)"}, "vibrations": "calculated and estimated", "notes_on_the_results": {"doubts": ["Another proposed path, which might be lower, came to nothing in DFT."]}}, "log10_rate_of_the_fastest_reaction_per_site_per_second": {"r²SCAN+rVV10": [4.1, 4.1, 4.0], "rev-vdW-DF2": [4.1, 4.1, 3.9], "optB88-vdW": [4.1, 4.1, 4.0], "HSE06-D3(BJ)": [4.1, 4.1, 4.0], "ωB97M-V": [4.1, 4.1, 4.0], "spread": [0.0, 0.0, 0.1]}, "other_reactions": [{"equation": "Hf(NMe₂)₄ → HfC₈H₂₄N₄(H)*, with what it took from the face in brackets", "no_result": "DFT followed it, but its top, its product or its rate was unsound, so its values are left out. As calculated it wasn't clearly faster than those that are given, though it might be."}, {"equation": "Hf(NMe₂)₄ → Hf(NMe₂)₃* + NMe₂*", "no_result": "DFT followed it, but its top, its product or its rate was unsound, so its values are left out. As calculated it wasn't clearly faster than those that are given, though it might be."}], "notes_on_the_results": {"doubts": ["The face has rearranged under the bound molecule, in that 1 of its Hf–O bonds parted. The binding includes that, and no barrier to it was searched for."]}}}, "comparison": {"about": "These are calculated steps on ideal slabs, and no forecast of whether or where a film grows, even where the methods agree. A rule that we built on such steps called 22 of 50 published cases of selective deposition rightly (44%), where always saying “no selectivity” gets 25. What follows comes from the same states as the rates above. The precursor's uptake is how often an empty site gains it for at least a second. Where the bound molecule stays that long, every collision is assumed to count, less any that a calculated saddle before that state turns back. Otherwise it's the collisions times the chance of its likeliest reaction that leaves its central atom there. It has a range where a product can fall back or carry that atom off, or where the whole molecule, if it ignored its neighbours, would fill most sites but leaves within a second, as the further step that uses that state up takes a second or no time. Where r²SCAN+rVV10 has a by-product leave within that second, its calculated exit is the further step, and gives no range.", "log10_of_the_precursor's_uptake_on_oxidised TiN_over_that_on_HfO₂": {"r²SCAN+rVV10": [0.0, 0.0, 0.0], "rev-vdW-DF2": [0.0, 0.0, 0.2], "optB88-vdW": [0.0, 0.0, 0.0], "spread": [0.0, 0.0, 0.2]}, "at_250_C": "By r²SCAN+rVV10, on oxidised TiN the precursor is taken up by reacting (O–H* + Hf(NMe₂)₄ → O–Hf(NMe₂)₃* + HNMe₂, with further changes of bonds), at about 10^4 s⁻¹. On oxidised TiN DFT didn't search for a barrier on the way to that path's start, so the rate may be too high. On HfO₂ the precursor is taken up by reacting (O–H* + Hf(NMe₂)₄ → O–Hf(NMe₂)₃* + HNMe₂), at about 10^4 s⁻¹. Its calculated uptake is within tenfold on the two by all 3 methods. It's over 1 s⁻¹ on both by all 3 methods."}, "run_times": {"about": "Measured hours of all the calculations that this pair draws on, most of which other records share. A card is a GPU.", "programs": ["dft", "dft", "PET-MAD-S 1.6.0", "simple-dftd3 1.7"], "r²SCAN+rVV10": {"core_hours": 390.22}, "rev-vdW-DF2": {"core_hours": 11.13}, "optB88-vdW": {"core_hours": 10.18}, "HSE06-D3(BJ)": {"core_hours": 3.02, "card_hours": 0.06}, "ωB97M-V": {"core_hours": 8.68, "card_hours": 0.14}, "searches, and other runs": {"core_hours": 94.07, "card_hours": 0.11}}}